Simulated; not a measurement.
{"formula": "RbFeMo2O8", "space_group": "P-3m1", "property": "relaxed structure and ground state", "method": {"name": "optB88-vdW", "program": "VASP 6.6.1", "in_general": "The crystal is relaxed with density functional theory in VASP, a plane-wave PAW code, using optB88-vdW, a nonlocal van der Waals functional, with spin. DFT starts from a learned potential's guess (PET-MAD or PET-OMat) where that lies near the starting structure, and from the starting structure too where the guess goes far. A few collinear magnetic orders are tried wherever a moment survives, and the relaxation keeps the starting symmetry unless such an order lowers it. All this is at 0 K, for perfectly ordered crystals, without zero-point energy, spin–orbit coupling or a Hubbard U. VASP gives the energies, forces and stresses, and our own optimiser moves the atoms and the cell, with the stress corrected for the finite cutoff.", "caveats": ["This functional's exchange is a GGA's, which makes a magnetic insulator's gap far too narrow, or closes it. In our test rev-vdW-DF2 gave NiCl₂ 1.0 eV, where HSE06 gave 4.2."]}, "notes": ["This functional's exchange is a GGA's, which makes a magnetic insulator's gap far too narrow, or closes it. In our test rev-vdW-DF2 gave NiCl₂ 1.0 eV, where HSE06 gave 4.2."], "caution": "Some of these results are doubtful; see the notes after them.", "structure": {"cell": {"a": 5.728, "c": 7.356}, "sites": [["Rb", "1a", 0, 0, 0], ["Fe", "1b", 0, 0, 0.5], ["Mo", "2d", "1/3", "2/3", 0.2622], ["O", "2d", "1/3", "2/3", 0.0257], ["O", "6i", 0.1618, 0.8382, 0.3387]], "relaxed_in": "optB88-vdW", "starting_structure": "a calculated one from the Materials Project", "before_relaxation": {"space_group": "P-3m1", "cell": {"a": 5.788, "c": 7.877}, "sites": [["Rb", "1a", 0, 0, 0], ["Fe", "1b", 0, 0, 0.5], ["Mo", "2d", "1/3", "2/3", 0.2791], ["O", "2d", "1/3", "2/3", 0.0568], ["O", "6i", 0.1614, 0.8386, 0.3486]]}}, "values": {"volume_Å3_per_atom": 17.42, "density_g_per_cm3": 3.66, "formation_energy_eV_per_atom": -2.071, "band_gap_eV": 1.09, "least_direct_gap_eV": 1.13, "magnetic_order": "antiferromagnetic", "net_spin_moment_μB_per_formula_unit": 0.0, "largest_atomic_spin_moment_μB": 3.77}, "notes_on_the_results": {"notes": ["Relaxed RbFeMo₂O₈: space group P-3m1, 12 atoms in the primitive cell, 17.42 Å³ per atom, 3.66 g/cm³", "Neighbours: Rb has 12 O (6 at 2.96 and 6 at 3.31 Å). Fe has 6 O at 2.00 Å [FeO₆ octahedron]. Mo has 4 O (1 at 1.74 and 3 at 1.79 Å) [MoO₄ tetrahedron]. O1 has 1 Mo at 1.74 Å and 3 Rb at 3.31 Å. O2 has 1 Mo at 1.79 Å, 1 Fe at 2.00 Å (Mo–O–Fe 162°) and 1 Rb at 2.96 Å. The shortest Rb–Fe distance is 3.68 Å, Fe–Mo 3.74 Å and Rb–Mo 3.83 Å.", "Formation energy: −2.071 eV per atom, from bcc Rb (space group Im-3m), ferromagnetic bcc Fe (space group Im-3m), bcc Mo (space group Im-3m) and O₂ molecules.", "Magnetism: antiferromagnetic, with no net moment. Spins are opposed in 2/3 of the Fe–Fe pairs at 5.73 Å and in none at 7.36 Å. The spins form alternating (100) layers, 5.0 Å apart. The moments within atomic spheres, whose radii are about 0.4 of each atom's shortest bond and so grow with it, are Fe ±3.77, O2 ±0.08 μB.", "This is the lowest state found from five collinear starts. On the structure relaxed from parallel spins, rougher runs with fewer k-points give the states these energies in meV per Fe, by the share of Fe–Fe pairs that are opposed: this order (2/3 at 5.73 Å and none at 7.36 Å), −15.9; 2/3 at 5.73 Å and all at 7.36 Å, −8.4; none at 5.73 Å and all at 7.36 Å, −0.5; parallel, 0. With the full k-points, and relaxed only where that promised a gain, this state lies 14.0 meV per Fe below parallel spins. Relaxing this order promised next to no gain, so its structure is the one to which the parallel start relaxed. The list leaves out the state without moments, which lies at +1021.", "By our own fit to the orders' energies, the Fe–Fe pairs at 5.73 Å favour opposed spins, yet this order has 1/3 of them parallel. So a non-collinear order, which this search leaves out, is likely to be lower.", "Band gap (optB88-vdW): 1.09 eV, indirect. The least direct gap is 1.13 eV. That is in the zone of the magnetic cell, which is twice as large as the crystal's primitive cell and folds its bands."]}, "run_times": {"this_calculation": ["VASP, optB88-vdW single point, 7 runs (12 atoms): from 40 s (48 k-points, light settings) to 3.2 min (144 k-points, spin-polarised) on 16 vCPUs (AMD EPYC), summing to 11 min.", "VASP, optB88-vdW single point, 4 runs (24 atoms, spin-polarised): from 3.0 min (24 k-points, light settings) to 8.6 min (72 k-points) on 32 vCPUs (AMD EPYC), summing to 22 min.", "The learned potential PET-OMat, finite-difference Hessian to precondition DFT's relaxation, 3 runs (12 atoms): 8 to 9 s each on 4 vCPUs (Intel Xeon), summing to 26 s.", "VASP, optB88-vdW relaxation, 3 runs (12 atoms): from 3.8 min (4×4×4 k-mesh, 5 steps) to 9.8 min (48 k-points, spin-polarised, 6 steps) on 16 vCPUs (AMD EPYC), summing to 19 min.", "VASP, optB88-vdW single point with band energies (24 atoms, 72 k-points, bands at 104 k-points, spin-polarised): 30 min on 32 vCPUs (AMD EPYC).", "Together these used 36 vCPU-hours."]}}